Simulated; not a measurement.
{"formula": "Ti2Pd2Sn", "space_group": "R-3m", "property": "Mössbauer parameters", "of": {"nucleus": "119Sn"}, "method": {"name": "r²SCAN", "program": "dft", "known_error": "In our tests its isomer shifts missed 27 measured ones by 0.12 mm/s on average, and its splittings were typically a quarter off, and too large for tin(II)."}, "notes": ["The parameters are for atoms at rest. Velocities are for the γ ray of 23.87 keV. The splitting has the sign of eQVzz, for the excited level's tabulated quadrupole moment Q of −132 mb (Stone, IAEA, INDC(NDS)-0833, 2021).", "The hyperfine field rests on the calculated magnetic order, leaves out its orbital and dipolar parts, and isn't given as a value. At Sb in Pd₂MnSb it was 15% too large (Phys. Rev. C 13, OSTI 7362589).", "The isomer shift is against CaSnO₃ or SnO₂, from the density at the nucleus by a straight line that is fitted to the measured shifts of 27 sites. How well it ranks similar crystals hasn't been tested.", "Spin–orbit coupling is left out, which can move the gradients at and beside Sn. In our tests it moved some heavy elements' by next to nothing, and Bi's in Bi₂Se₃ by over half.", "The gradients are those of the magnetic state, whose order, uneven filling of the orbitals or slight distortion can give a site a gradient or an asymmetry that the structure's symmetry forbids.", "The remaining notes are on the crystal's structure and ground state.", "r²SCAN can give a metal moments that are too large, or that the real one lacks, and can choose the wrong order."], "values": {"sites": {"Sn": {"isomer_shift_mm_per_s": 1.34, "quadrupole_splitting_mm_per_s": 0.57, "Vzz_1e21_V_per_m2": -6.83, "asymmetry": 0, "Vzz_axis": "along c (towards a neighbouring Ti)", "contact_hyperfine_field_T": null}}}, "structure": {"cell": {"a": 4.493, "c": 14.275}, "sites": [["Ti", "6c", 0, 0, 0.2067], ["Pd", "6c", 0, 0, 0.4044], ["Sn", "3a", 0, 0, 0]], "relaxed_in": "r²SCAN", "starting_structure": "a calculated one from the Alexandria database"}, "ground_state": {"method": "r²SCAN", "program": "dft", "energy_above_hull_meV_per_atom": 30, "magnetic_order": "ferromagnetic"}, "notes_on_the_results": {"notes": ["At Sn the calculation gives a contact hyperfine field of −20.3 T, counted as positive along the crystal's net spin moment.", "By Löwdin's projections, Sn's valence shell holds 1.35 s and 3.31 p electrons, of which the p orbital along the axis of Vzz holds 1.13 electrons, and the two across it 1.09 each on average. These counts move charge from anions to cations, so they compare only between sites with like neighbours, and to about 0.03 electron. In our tests an imbalance of under 0.2 electron followed the gradient poorly. In a few test crystals an s electron was worth about +3.6 mm/s of shift, and a p electron −0.4."]}, "run_times": {"this_property": ["r²SCAN single point with electric field gradients, 2 runs (5 atoms, spin-polarised): 27 s (2,560 k-points) and 35 s (5,400 k-points) on 16 vCPUs (AMD EPYC).", "r²SCAN single point (5 atoms, 1,600 k-points, spin-polarised): 52 s on 4 vCPUs (AMD EPYC).", "Together these used 20 vCPU-minutes."]}}